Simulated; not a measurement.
{"formula": "Cm2O2(CO3)", "space_group": "Cmcm", "property": "band gap", "method": {"name": "HSE06, without phonons or spin–orbit coupling, but for the values that name the coupling", "program": "dft", "known_error": "We have no test on such magnets, and in our tests on four magnetic dioxides of actinides HSE06 missed the measured gap by 0.3 eV on average."}, "notes": ["Whether the gap is direct is judged in the zone of the magnetic cell, which is twice as large as the crystal's primitive cell and folds its bands.", "That is with the moments along c, and is only an estimate, since a magnet's band edges may be other states in the two methods.", "The remaining notes are on the crystal's structure and ground state.", "Nearly all the compounds of Cm from which the hull is built are copies of like elements' compounds, so a missing competing phase is likelier than usual.", "r²SCAN can choose the wrong magnetic order, or give one to a crystal that really has none."], "caution": "The crystal's structure or ground state is in some doubt; see the notes after the results.", "structure": {"cell": {"a": 3.893, "b": 7.035, "c": 15.606}, "sites": [["Cm", "8f", 0, 0.164, 0.0943], ["C", "4c", 0, 0.4298, 0.25], ["O", "4c", 0, 0.2492, 0.25], ["O", "8f", 0, 0.1642, 0.5575], ["O", "8f", 0, 0.4833, 0.6772]], "relaxed_in": "r²SCAN", "starting_structure": "a guess, made by putting other elements into another crystal's structure, with its cell estimated from like compounds, by learned potentials and a fit to DFT's volumes"}, "values": {"band_gap_eV": 5.15, "gap_type": "indirect", "least_direct_gap_eV": 5.24, "band_gap_with_spin_orbit_eV": 4.78}, "ground_state": {"method": "r²SCAN", "program": "dft", "energy_above_hull_meV_per_atom": 0, "band_gap_eV": 3.45, "band_gap_with_spin_orbit_eV": 3.08, "magnetic_order": "antiferromagnetic"}, "notes_on_the_results": {"notes": ["The gap with spin–orbit coupling is HSE06's, less the 0.37 eV that the coupling takes from the gap in r²SCAN on this structure.", "The remaining notes are on the crystal's structure and ground state.", "The ground state's band edges weren't searched for again with spin–orbit coupling, so its gap with that may be too wide."]}, "run_times": {"this_property": ["HSE06 single point with band energies (32 atoms, 18 k-points, bands at 8 k-points, spin-polarised): 8.1 min on 16 vCPUs (AMD EPYC)."]}}